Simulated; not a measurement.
{"formula": "Na6BeO4", "space_group": "P6_3mc", "property": "relaxed structure and formation energy", "method": {"name": "r²SCAN", "program": "dft", "known_error": "On oxides and halides in our tests, it missed measured formation enthalpies by 0.07 eV per atom and volumes by 1% on average. Its competing phases and elements may have used any of our builds. Put on one zero, their energies agreed within 0.13 meV per atom in nine of ten, but about one magnetic run in fifty ended in another state."}, "notes": ["A learned potential took the relaxation's first steps, and DFT finished it. No distortion of lower symmetry was looked for, except any that an order of spins or orbitals brings, so the crystal may be unstable against one.", "The hull is built from a list of measured and predicted phases of these elements, in the same method. Most of those were relaxed by a learned potential and then loosely by DFT, which in a few left the potential's cell as it was.", "A label such as Na1 counts that element's sites, in the structure's order.", "The formation energy is relative to bcc Na, hcp Be and O₂ molecules.", "The relaxed crystal is itself among the listed phases, one from the Materials Project.", "The gap in r²SCAN is typically 20 to 30% too narrow, by our tests."], "values": {"formation_energy_eV_per_atom": -1.664, "energy_above_hull_meV_per_atom": 26, "cohesive_energy_eV_per_atom": 3.63, "band_gap_eV": 2.71, "gap_is_direct": false, "least_direct_gap_eV": 2.75, "density_g_per_cm3": 2.75, "volume_Å3_per_atom": 11.59, "magnetic_order": "none", "dimensions_of_bonding": 3, "is_polar": true, "nearest_neighbours_Å": {"Be–O": 1.69, "Na–O": 2.29}, "neighbours": {"Na1": "4 O (1 at 2.29, 2 at 2.34 and 1 at 2.35 Å) [NaO₄, with angles of 74, 103, 110 and 137°]", "Na2": "6 O at 2.35 to 2.71 Å, 1 Be at 2.56 Å and 2 Na at 2.62 Å", "Be": "4 O (1 at 1.69 and 3 at 1.74 Å) [BeO₄ tetrahedron]", "O1": "1 Be at 1.69 Å and 9 Na (3 at 2.35, 3 at 2.42 and 3 at 2.71 Å)", "O2": "1 Be at 1.74 Å and 7 Na at 2.29 to 2.49 Å"}, "lowest_mixture_of_other_formulas": [{"formula": "Na6Be2O5", "space_group": "P4_2/mnm", "share_of_atoms": 0.591, "formation_energy_eV_per_atom": -1.922, "structure_is_by_analogy": true}, {"formula": "Na2O", "space_group": "Fm-3m", "share_of_atoms": 0.409, "formation_energy_eV_per_atom": -1.356, "structure_is_from": "the Materials Project"}], "energy_above_that_mixture_meV_per_atom": 26}, "structure": {"cell": {"a": 7.203, "c": 5.677}, "sites": [["Na", "6c", 0.1448, 0.8552, 0], ["Na", "6c", 0.4672, 0.5328, 0.3223], ["Be", "2b", "1/3", "2/3", 0.716], ["O", "2b", "1/3", "2/3", 0.0134], ["O", "6c", 0.2018, 0.7982, 0.6157]], "relaxed_in": "r²SCAN", "before_relaxation": {"source": "a calculated one from the Materials Project", "space_group": "P6_3mc", "cell": {"a": 7.315, "c": 5.768}, "sites": [["Na", "6c", 0.1445, 0.8555, 0], ["Na", "6c", 0.4666, 0.5334, 0.3239], ["Be", "2b", "1/3", "2/3", 0.7179], ["O", "2b", "1/3", "2/3", 0.0128], ["O", "6c", 0.2023, 0.7977, 0.6175]]}}, "notes_on_the_results": {"notes": ["Through its 4 O, Na1 shares faces with 2 Na, edges with 2 Na and 1 Be, and corners with 16 Na (Na–O–Na 84 to 155°) and 2 Be. Through its 6 O, Na2 shares faces with 4 Na and 1 Be, edges with 6 Na and 1 Be, and corners with 16 Na (Na–O–Na 117 to 155°) and 1 Be. Through its 4 O, Be shares faces with 3 Na, edges with 6 Na, and corners with 9 Na.", "Learned potentials relaxed some other structures of this formula and put them higher, and DFT didn't calculate them. The nearest is in space group P4_2/nmc, and is estimated to lie about 135 meV per atom higher.", "No moments survive from a start with parallel spins.", "The band gap is indirect, from M to Γ. The least direct gap lies at Γ."]}, "run_times": {"relaxation_and_ground_state": ["The learned potential PET-MAD, first guess at the structure, which DFT may not use (22 atoms): 12 s on 4 vCPUs (AMD EPYC).", "r²SCAN single point, 2 runs (22 atoms): 32 s (175 k-points) and 38 s (4×4×4 k-mesh, spin-polarised) on 4 vCPUs (Intel Xeon).", "r²SCAN relaxation (22 atoms, 4×4×4 k-mesh, 6 steps): 36 s on 4 vCPUs (Intel Xeon).", "r²SCAN single point with band energies (22 atoms, 4×4×4 k-mesh, bands at 36 k-points): 12 s on 16 vCPUs (Intel Xeon).", "r²SCAN single point with band energies (22 atoms, 4×4×4 k-mesh, bands at 12 k-points): 29 s on 4 vCPUs (Intel Xeon).", "Together these used 13 vCPU-minutes."]}}